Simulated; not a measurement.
{"formula": "BiSn2Te4", "space_group": "Fdd2", "property": "plasma frequency and Fermi velocity", "method": {"name": "r²SCAN+rVV10", "program": "The DFT code and BoltzTraP2 26.3.1", "known_error": "In our tests on 28 metals, its plasma frequencies missed the measured ones by 13% in the median and were mostly too high, most of all in the magnets Fe and FeSn, at 1.7 and 2.6 times the measured."}, "notes": ["BoltzTraP2 interpolated the bands from 200 irreducible k-points. The sums over the Fermi surface are at 300 K, without spin–orbit coupling. The plasma frequency is Drude's, unscreened. All electrons are taken to have one mean free path λ, which isn't calculated. Correlations that make electrons heavier are left out."], "values": {"plasma_frequency_eV": 1.87, "rms_fermi_velocity_1e5_m_per_s": 3.8, "resistivity_times_mean_free_path_1e-16_ohm_m2": 56.2, "lowest_plasma_frequency_eV": 1.53, "highest_plasma_frequency_eV": 2.04, "resistivity_times_mean_free_path_along_best_axis_1e-16_ohm_m2": 47.8, "resistivity_times_mean_free_path_along_worst_axis_1e-16_ohm_m2": 78.6}, "structure": {"cell": {"a": 14.827, "b": 15.116, "c": 8.596}, "sites": [["Bi", "8a", 0, 0, 0], ["Sn", "16b", 0.012, 0.2478, 0.7816], ["Te", "16b", 0.1158, 0.3407, 0.0395], ["Te", "16b", 0.1229, 0.0854, 0.2805]], "relaxed_in": "r²SCAN+rVV10", "starting_structure": "a calculated one from the Alexandria database"}, "ground_state": {"method": "r²SCAN+rVV10", "program": "dft", "energy_above_hull_meV_per_atom": 76, "magnetic_order": "none"}, "notes_on_the_results": {"notes": ["The plasma frequency is 2.04 eV along a, 1.99 along b and 1.53 along c, with a root mean square of 1.87. On their own k-mesh, these sums have 0.32 states per eV and atom at the Fermi level.", "The resistivity times λ is 47.8 × 10⁻¹⁶ Ω m² along a, 50.7 along b and 78.6 along c, with a harmonic mean of 56.2."]}, "run_times": {"this_property": ["r²SCAN+rVV10 single point with band energies, 5 runs (14 atoms, 96 k-points): from 22 s (bands at 42 k-points) to 84 s (bands at 320 k-points) on 16 vCPUs, summing to 4.5 min.", "BoltzTraP2, band interpolation and Boltzmann transport, 3 runs (14 atoms, 4 bands): from 2 s (42 irreducible k-points) to 3 s (200 irreducible k-points) on 4 vCPUs (AMD EPYC), summing to 7 s.", "Together these used 73 vCPU-minutes."]}}